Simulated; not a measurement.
{"formula": "Sr2Au4GeSb3", "space_group": "P-4m2", "property": "Bader charges", "method": {"name": "r²SCAN+rVV10, with Bader's analysis of the density", "program": "our DFT code", "known_error": "In our tests on over 100 crystals, our DFT code's and VASP's mean charges of an element differed by 0.01 e in the median, and by about 0.3 e at most, in perchlorates, where our DFT code's match a calculation with all the electrons."}, "notes": ["Sites are numbered by element in the order of the structure's list, and are given only where an element's atoms differ by 0.05 e or more.", "A Bader charge is not an oxidation state: in a salt it's usually smaller, and in an alloy it also counts how the atoms share the space.", "Our own script averages the atoms' charges, and gives any maximum of the density on a bond between two like atoms of a non-metal or metalloid to those atoms.", "Electrons between the atoms, as in an electride, count as an atom's unless the density has a maximum there.", "The values leave out spin–orbit coupling."], "values": {"mean_charges_e": {"Sr": 1.46, "Au": -0.78, "Ge": 0.07, "Sb": 0.04}, "charges_of_unlike_sites_e": {"Au1": -0.63, "Au2": -0.62, "Au3": -0.94, "Sb1": 0.14, "Sb2": -0.01}, "mean_basin_volumes_Å3": {"Sr": 20.0, "Au": 26.1, "Ge": 21.4, "Sb": 26.0}}, "structure": {"cell": {"a": 4.643, "c": 11.304}, "sites": [["Sr", "2g", 0, 0.5, 0.2459], ["Au", "1a", 0, 0, 0], ["Au", "1b", 0.5, 0.5, 0], ["Au", "2g", 0, 0.5, 0.6295], ["Ge", "1c", 0.5, 0.5, 0.5], ["Sb", "1d", 0, 0, 0.5], ["Sb", "2g", 0, 0.5, 0.8645]], "relaxed_in": "r²SCAN+rVV10", "starting_structure": "a calculated one from the Alexandria database"}, "ground_state": {"method": "r²SCAN+rVV10", "program": "our DFT code", "energy_above_hull_meV_per_atom": 63, "magnetic_order": "none"}, "run_times": {"this_property": ["Our DFT code, r²SCAN+rVV10 single point with Bader charges (10 atoms, 384 k-points): 51 s on 4 vCPUs (AMD EPYC)."]}}